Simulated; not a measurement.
{"material": "amorphous Ge₁₄Se₇₅Te₁₁", "family": "selector and phase-change alloys", "design": {"base": "Se", "second": "Ge", "second_percent": 14, "third": "Te", "third_percent": 11, "fourth": null, "fourth_percent": 0}, "nominal_atomic_percent": {"Ge": 14.0, "Se": 75.0, "Te": 11.0}, "method": "One cell of this glass, which learned potentials quenched from the melt and DFT then relaxed. One cell's values scatter about the glass's. The melts were cooled under a load, which was chosen to bring six trial glasses near their measured densities. So fast a quench leaves more disorder than a real glass has, and the composition may really crystallise or unmix. VASP then calculated the cells in r²SCAN+rVV10 at one k-point, without spin. A cell counts as relaxed if no force is over 0.15 eV/Å. A learned potential proposes how the ions follow a strain or a field, and directions in which it slides are pinned. That can leave one cell's modulus a fifth too high. The moduli are Voigt's averages, an upper bound. Neighbours are counted within 0.4 Å of the sum of their covalent radii but not across four-membered rings, and their means are over the atoms. The mean bond length averages each kind of bond's median. The formation energy is from the elements' crystals and molecules, whose runs had their own cutoff and k-meshes, with no correction. The electrons' responses are plain r²SCAN's. The spectrum is of independent electrons on a finer mesh, with the empty bands raised by HSE06's shift. Tauc's line is fitted where α is 100,000 to 400,000 per cm. The index is at 1550 nm, from that spectrum alone. The index leaves out the defects' absorption, below the Tauc gap or under 0.25 eV in r²SCAN. A nearly gapless cell's index can be a fifth from the others'.", "check_against_measurements": {"summary": "Against measurements on chalcogenide films and glasses, this method's mean error, and its root-mean-square error in a change, were: density 3% low and 4% (32 cases, and 1 with no value); Young's modulus 14% low and 20% (32 cases); index 7% high and 11% (18 cases); dielectric constant κ 4% high and 24% (8 cases, and 2 with no value); Tauc gap 22% low and 29% (27 cases). Over amorphous materials of all sorts, they were 1% high and 2% for 50 bond lengths, and 1% high and 13% for 53 coordination numbers. Between like materials the Tauc gap did no better than predicting no change. There were too few cases to judge dielectric constant κ. No formation energy or thermal conductivity was compared.", "properties": {"density": {"bar": "met", "least_change_taken_as_resolved": "10%"}, "Young's modulus": {"bar": "missed, with an error in a change of 20%, against a bar of 13% and 44% for predicting no change", "least_change_taken_as_resolved": "22%"}, "refractive index": {"bar": "missed, with an error in a change of 11%, against a bar of 3.5% and 22% for predicting no change", "least_change_taken_as_resolved": "13%"}, "mean bond length": {"bar": "missed, with an error in a change of 2.7% among films, against a bar of 2% and 22% for predicting no change", "least_change_taken_as_resolved": "4%"}, "mean coordination number": {"bar": "missed, with an error in a change of 13% (15% among films), against a bar of 10% and 69% for predicting no change", "least_change_taken_as_resolved": "17%"}}, "failed": {"Tauc gap, between like materials": "an error in a change of 29%, against a bar of 9% and 24% for predicting no change"}}, "atoms_in_the_cell": {"Ge": 14, "Se": 75, "Te": 11}, "density_g_per_cm3": 4.334, "youngs_modulus_gpa": 14.955, "mean_coordination": 2.3, "mean_bond_length_angstrom": 2.417, "formation_energy_ev_per_atom": -0.031, "static_dielectric_constant": 11.35, "refractive_index": 2.761, "tauc_gap_ev": 1.451, "bulk_modulus_gpa": 10.807, "shear_modulus_gpa": 5.891, "electronic_dielectric_constant": 7.756, "hse06_gap_between_levels_at_gamma_ev": 0.659, "failures": [], "structure_from_the_learned_potential": {"cubic_cell_side_angstrom": 14.702, "positions_angstrom": {"Ge": [[8.018, 9.009, 11.36], [13.206, 11.423, 5.605], [9.705, 0.601, 14.299], [6.488, 4.788, 11.23], [6.006, 10.11, 3.028], [10.473, 6.833, 5.764], [11.696, 12.846, 8.617], [7.427, 1.309, 11.801], [5.607, 6.215, 4.783], [0.845, 0.474, 7.909], [13.25, 0.62, 10.897], [4.536, 7.641, 10.925], [1.162, 10.845, 12.407], [13.612, 3.545, 11.819]], "Se": [[1.133, 6.2, 1.089], [9.443, 11.986, 8.932], [11.782, 13.478, 10.923], [12.198, 5.414, 12.117], [5.793, 12.763, 12.18], [4.301, 3.195, 2.047], [8.677, 5.42, 11.892], [11.759, 8.913, 3.217], [1.421, 10.421, 1.651], [10.737, 3.412, 4.724], [4.444, 6.842, 13.213], [0.646, 14.504, 10.173], [3.013, 0.342, 3.917], [5.637, 6.127, 9.481], [0.828, 7.76, 6.868], [13.273, 1.539, 13.121], [9.823, 8.745, 4.522], [2.058, 9.256, 13.859], [14.057, 3.462, 2.832], [4.807, 4.54, 12.881], [13.613, 9.268, 4.595], [5.818, 1.212, 6.752], [3.568, 0.991, 1.713], [8.713, 11.028, 12.414], [2.707, 11.454, 10.675], [9.22, 3.081, 8.175], [4.691, 11.37, 1.503], [1.305, 3.652, 4.097], [7.162, 13.958, 10.656], [0.637, 12.869, 13.617], [8.246, 7.427, 13.13], [3.731, 5.285, 5.832], [11.665, 5.494, 4.184], [6.368, 8.198, 5.918], [9.157, 9.873, 8.009], [2.024, 4.868, 10.219], [3.099, 3.088, 9.139], [11.238, 3.351, 7.036], [11.893, 7.462, 7.623], [5.802, 9.633, 10.733], [2.804, 7.188, 7.896], [7.667, 4.361, 0.43], [14.012, 9.908, 11.182], [13.515, 6.887, 13.491], [2.394, 8.233, 10.132], [8.498, 6.044, 6.79], [2.477, 13.622, 7.132], [10.943, 12.028, 5.245], [11.678, 0.305, 7.489], [6.928, 8.116, 2.135], [11.167, 13.414, 14.205], [7.818, 0.037, 6.407], [7.824, 11.47, 3.887], [1.604, 2.666, 7.399], [6.562, 2.727, 10.125], [0.213, 12.855, 4.714], [9.551, 5.33, 1.322], [11.247, 3.789, 0.678], [10.33, 1.84, 1.577], [6.197, 1.347, 13.809], [1.25, 3.795, 12.149], [9.544, 8.285, 9.704], [7.546, 4.805, 4.821], [9.042, 0.742, 8.536], [4.918, 6.81, 2.54], [13.363, 11.273, 7.989], [7.695, 10.135, 14.362], [12.696, 8.959, 12.878], [3.6, 13.421, 11.683], [1.683, 11.136, 4.076], [13.768, 0.314, 6.319], [9.683, 1.869, 12.315], [4.695, 9.574, 4.965], [12.86, 2.669, 9.75], [7.573, 14.353, 0.103]], "Te": [[4.504, 14.465, 8.44], [9.845, 12.377, 1.445], [14.13, 11.727, 0.818], [13.842, 5.891, 7.535], [6.835, 13.843, 3.802], [4.21, 12.804, 4.307], [0.523, 3.822, 0.573], [6.803, 3.023, 2.524], [4.994, 10.085, 13.997], [2.144, 6.073, 3.59], [10.968, 13.909, 3.535]]}}, "structure_relaxed_by_dft": {"cubic_cell_side_angstrom": 14.731, "positions_angstrom": {"Ge": [[7.955, 9.11, 11.425], [13.225, 11.287, 5.731], [9.541, 0.558, 14.336], [6.61, 4.893, 11.269], [5.724, 10.112, 3.003], [10.428, 6.88, 5.774], [11.77, 12.855, 8.679], [7.422, 1.368, 11.722], [5.672, 6.158, 4.606], [0.838, 0.565, 7.904], [13.228, 0.726, 10.93], [4.511, 7.673, 11.026], [1.389, 11.038, 12.38], [13.791, 3.526, 12.105]], "Se": [[1.353, 5.993, 1.142], [9.517, 11.989, 9.015], [11.774, 13.6, 10.972], [12.695, 5.491, 12.89], [5.698, 12.93, 11.996], [4.304, 3.073, 1.991], [8.757, 5.638, 11.966], [11.803, 8.978, 3.292], [0.19, 10.171, 1.691], [10.872, 3.437, 4.743], [4.475, 6.807, 13.265], [0.563, 14.608, 10.147], [3.068, 0.339, 3.953], [5.681, 6.232, 9.552], [0.811, 7.659, 6.891], [13.356, 1.459, 13.236], [9.755, 8.756, 4.483], [2.349, 9.191, 13.457], [13.869, 3.492, 2.719], [4.959, 4.518, 12.917], [13.414, 9.001, 4.96], [6.054, 1.346, 6.593], [3.615, 0.851, 1.707], [8.752, 11.167, 12.318], [2.63, 11.612, 10.412], [9.4, 3.084, 8.154], [4.456, 11.407, 1.479], [0.906, 3.594, 4.233], [7.149, 14.055, 10.524], [1.395, 12.98, 13.788], [8.222, 7.605, 13.25], [3.741, 5.027, 5.477], [11.673, 5.584, 4.199], [6.177, 8.125, 5.871], [9.061, 9.911, 8.055], [2.036, 4.943, 10.315], [3.048, 3.217, 9.11], [11.447, 3.302, 7.032], [11.761, 7.324, 7.774], [5.695, 9.724, 10.86], [2.721, 7.174, 8.095], [7.681, 4.346, 0.404], [13.929, 10.288, 11.673], [14.626, 6.915, 13.101], [2.31, 8.242, 10.265], [8.453, 6.024, 6.769], [2.56, 13.855, 7.127], [10.989, 12.019, 5.334], [11.824, 0.263, 7.517], [6.806, 8.207, 2.025], [10.901, 13.337, 14.206], [8.002, 0.085, 6.325], [7.632, 11.301, 3.976], [1.415, 2.829, 7.475], [6.708, 2.884, 10.054], [0.233, 12.523, 4.606], [9.568, 5.217, 1.395], [11.224, 3.644, 0.653], [10.321, 1.696, 1.604], [6.083, 1.399, 13.669], [1.428, 3.773, 12.292], [9.379, 8.265, 9.715], [7.592, 4.762, 4.822], [9.148, 0.747, 8.472], [5.039, 6.71, 2.362], [13.461, 11.278, 8.128], [7.768, 10.493, 14.365], [13.456, 8.915, 13.496], [3.543, 13.617, 11.29], [1.463, 10.834, 3.588], [13.877, 0.175, 6.281], [9.656, 1.875, 12.375], [4.417, 9.371, 4.885], [12.853, 2.9, 10.012], [7.35, 14.414, 14.72]], "Te": [[4.655, 14.731, 8.327], [9.747, 12.339, 1.52], [14.183, 12.283, 0.57], [13.767, 5.85, 7.608], [6.913, 13.743, 3.653], [4.402, 12.981, 4.545], [0.678, 3.638, 0.684], [6.81, 2.939, 2.454], [4.918, 10.253, 13.953], [1.905, 5.957, 3.834], [11.135, 13.827, 3.564]]}}, "run_times": ["melt and quench on a learned NEP in LAMMPS, and an anneal on PET-MAD-S 1.6, 6 runs (100 atoms): 1,024 to 1,385 s each on 4 vCPUs (AMD EPYC).", "r²SCAN+rVV10 relaxation in VASP, 6 runs (100 atoms): 605 to 3,662 s each on 16 vCPUs (AMD EPYC, Intel Xeon).", "r²SCAN response to a field in VASP, 4 runs (100 atoms): 1,787 to 6,020 s each on 16 vCPUs (AMD EPYC).", "r²SCAN+rVV10 force constants in VASP, 4 runs (100 atoms): 497 to 906 s each on 16 vCPUs (AMD EPYC).", "r²SCAN+rVV10 elastic constants in VASP, 5 runs (100 atoms): 820 to 1,136 s each on 16 vCPUs (AMD EPYC, Intel Xeon).", "HSE06 levels in VASP, 4 runs (100 atoms): 217 to 423 s each on 16 vCPUs (AMD EPYC).", "r²SCAN optical spectrum in VASP, 4 runs (100 atoms): 556 to 1,327 s each on 16 vCPUs (AMD EPYC).", "r²SCAN+rVV10 elastic constants in VASP, with no result: 1,285 s on 16 vCPUs (AMD EPYC)."]}